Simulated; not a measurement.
{"formula": "Fr3Pu2Cl8", "space_group": "P-1", "property": "effective masses", "method": {"name": "r²SCAN+rVV10 without spin–orbit coupling or phonons, as the bare bands' conductivity masses, averaged over each edge's carriers at 300 K", "program": "The DFT code and BoltzTraP2 26.3.1"}, "notes": ["A carrier's mass is the harmonic mean over directions.", "The distance to the next band is the least at one k-point, among the states within 0.1 eV of the edge.", "A density-of-states mass is that of one band with both spins which would hold as many carriers.", "The moments are held in their order, which a real crystal may have lost at 300 K. Another order, even of nearly the same energy, can halve or double a heavy mass.", "Values are capped at 50 mₑ. A heavier mass is only rough, and the interpolation's noise can make it far too light.", "In reality an actinide's 5f bands are much changed by spin–orbit coupling and by correlation, which are left out, so the figures for any edge that is made of them are only a rough guide.", "Coordinates of k are in the reciprocal axes of the conventional cell.", "The remaining notes are on the crystal's structure and ground state.", "Nearly all the compounds of Fr from which the hull is built are copies of like elements' compounds, so a missing competing phase is likelier than usual.", "A partly filled 5f shell has several states in r²SCAN, and a calculation can end in one that is up to 0.1 eV per atom above the lowest, with another gap and another ranking of the magnetic orders.", "r²SCAN puts the filled 5f levels of plutonium too high and the empty ones too low, so the real gap may be much wider than r²SCAN's, as it was by 1.5 to 2 eV in our tests of three dioxides.", "r²SCAN+rVV10 can choose the wrong magnetic order, or give one to a crystal that really has none."], "caution": "Some of these results are doubtful; see the notes after them.", "structure": {"cell": {"a": 7.174, "b": 7.288, "c": 10.239, "alpha": 113.41, "beta": 90.37, "gamma": 105.54}, "sites": [["Fr", "1a", 0, 0, 0], ["Fr", "2i", 0.3953, 0.7555, 0.1755], ["Pu", "2i", 0.2539, 0.494, 0.6118], ["Cl", "2i", 0.0257, 0.7605, 0.6317], ["Cl", "2i", 0.1101, 0.352, 0.8164], ["Cl", "2i", 0.4937, 0.2441, 0.4976], ["Cl", "2i", 0.5294, 0.7533, 0.8481]], "relaxed_in": "r²SCAN+rVV10", "starting_structure": "a guess, made by putting other elements into another crystal's structure, with its cell estimated from like compounds, by learned potentials and a fit to DFT's volumes"}, "values": {"electron_mass_mₑ": 13, "electron_masses_by_direction_mₑ": {"along a": 4.6, "at 7° from c": "over 50", "at 7° from the normal to the ac plane": "over 50"}, "electron_density_of_states_mass_mₑ": 7.6, "effective_density_of_conduction_states_at_300_K_per_cm3": 5.3e+20, "conduction_bottom_at": "zone-boundary point k = (0.5, 0, 0)", "distance_to_the_next_conduction_band_of_its_spin_eV": 0.16, "distance_to_the_conduction_bottom_of_the_other_spin_eV": 1.07, "hole_mass_mₑ": "over 50", "hole_masses_by_direction_mₑ": {"at 7° from [1−10]": "over 50", "at 8° from [110]": "over 50", "normal to the ab plane": "over 50"}, "hole_density_of_states_mass_mₑ": 13, "effective_density_of_valence_states_at_300_K_per_cm3": 1.1e+21, "valence_top_at": "zone-boundary point k = (0.5, −0.5, 0.5)", "distance_to_the_next_valence_band_of_its_spin_eV": 0.39, "distance_to_the_valence_top_of_the_other_spin_eV": "over 3"}, "ground_state": {"method": "r²SCAN+rVV10", "program": "dft", "energy_above_hull_meV_per_atom": 33, "magnetic_order": "ferromagnetic", "kind_of_order_is_decided_in_this_method": false}, "notes_on_the_results": {"notes": ["The conduction band comes within 0.02 eV of its bottom at the zone-boundary point k = (0.5, −0.5, 0) too.", "Electrons, whose edge lies at the zone-boundary point k = (0.5, 0, 0): 4.58 mₑ along a, 250 at 7° from c and 1200 at 7° from the normal to the ac plane, with a harmonic mean of 13.4. Their band comes within 0.02 eV of that edge at the zone-boundary point k = (0.5, −0.5, 0), where the gap counts as direct. Their density-of-states mass, that of one band with both spins which would hold as many carriers as all their valleys do, is 7.61 mₑ. At the edge's own wavevector, the next band of its spin lies 0.28 eV higher. Among the states within 0.1 eV of the edge, that vertical distance falls to about 0.16 eV. The other spin's edge lies about 1.07 eV higher.", "The valence band comes within 0.02 eV of its top at the zone-boundary point k = (0.5, −0.5, 0) too.", "Holes, whose edge lies at the zone-boundary point k = (0.5, −0.5, 0.5): 79 mₑ at 7° from [1−10], 140 at 8° from [110] and 4900 normal to the ab plane, with a harmonic mean of 150. Their band comes within 0.02 eV of that edge at the zone-boundary point k = (0.5, −0.5, 0), where the gap counts as direct. Their density-of-states mass, that of one band with both spins which would hold as many carriers as all their valleys do, is 12.7 mₑ. At the edge's own wavevector, the next band of its spin lies 0.43 eV lower. Among the states within 0.1 eV of the edge, that vertical distance falls to about 0.39 eV. The other spin's edge lies about 3.95 eV lower.", "The gap of these bands, 0.23 eV, is well under HSE06's, 0.58, so their edges may be other states than the real ones, or have other shapes.", "The remaining notes are on the crystal's structure and ground state.", "The crystal's relaxation moved far from the starting structure.", "The ground state's moments on plutonium are the spins alone, without the orbital moments that spin–orbit coupling brings. The real moments on plutonium, and their order, may be quite different, or they may vanish.", "The magnetic order is undecided, since the lowest states are too close to rank with confidence."], "on_the_method": {"known_error": "We have no test on magnets or on bands as narrow as its electrons' and holes', whose masses depend strongly on the functional, and whose real carriers often hop as small polarons."}}, "run_times": {"this_property": ["r²SCAN+rVV10 single point with band energies, 5 runs (13 atoms, 112 k-points, spin-polarised): from 99 s (bands at 1 k-point) to 12 min (bands at 320 k-points) on 16 vCPUs, summing to 32 min.", "BoltzTraP2, band interpolation and Boltzmann transport (13 atoms, 7 bands, 258 irreducible k-points): 4 s on 4 vCPUs (AMD EPYC).", "Together these used 8.6 vCPU-hours."]}}